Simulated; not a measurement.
{"formula": "BaPtCd2", "space_group": "Cmcm", "property": "electric field gradients and quadrupole couplings", "method": {"name": "r²SCAN", "program": "dft", "known_error": "These runs use's own PAW data, which differ from the ground state's."}, "notes": ["The gradients are for atoms at rest. Vzz is the tensor's principal value of largest size. A coupling is the size of eQVzz/h, for the isotope's tabulated quadrupole moment Q (Stone, IAEA, INDC(NDS)-0833, 2021).", "Spin–orbit coupling is left out, which can move the gradients at and beside Pt. In our tests it moved some heavy elements' by next to nothing, and Bi's in Bi₂Se₃ by over half.", "We haven't compared a gradient at Pt with measurement, so the known error doesn't cover it."], "caution": "Some of these results are doubtful; see the notes after them.", "structure": {"cell": {"a": 4.492, "b": 11.242, "c": 8.28}, "sites": [["Ba", "4c", 0, 0.0582, 0.25], ["Pt", "4c", 0, 0.7793, 0.25], ["Cd", "8f", 0, 0.34, 0.0563]], "relaxed_in": "r²SCAN", "starting_structure": "a calculated one from the Materials Project"}, "values": {"sites": {"Ba": {"Vzz_1e21_V_per_m2": 7.89, "asymmetry": 0.72, "isotope": "137Ba", "quadrupole_coupling_size_MHz": 45.0, "highest_NQR_line_MHz": 24.4}, "Pt": {"Vzz_1e21_V_per_m2": 21.5, "asymmetry": 0.47, "Vzz_axis": "along b (towards a neighbouring Ba)"}, "Cd": {"Vzz_1e21_V_per_m2": 5.88, "asymmetry": 0.51}}}, "ground_state": {"method": "r²SCAN", "program": "dft", "energy_above_hull_meV_per_atom": 0, "magnetic_order": "none"}, "notes_on_the_results": {"notes": ["By Löwdin's projections in the DFT code, Pt's d orbitals hold 9.37 electrons, and dxy + dx²−y² − (dxz + dyz)/2 − dz² is +0.01, with z along the axis of Vzz. These counts move charge from anions to cations, so they compare only between sites with like neighbours, and to about 0.03 electron. A positive imbalance makes Vzz more positive, but uneven p orbitals, which aren't counted, often outweigh it.", "The gradient at Pt is what is left of large parts that cancel.", "At Ba and Cd, a coarser mesh of k-points may change the gradient by up to a quarter, or by 0.04 × 10²¹ V/m² where it is small."]}, "run_times": {"this_property": ["r²SCAN single point with electric field gradients (8 atoms, 1,920 k-points): 1.7 min on 4 vCPUs (Intel Xeon).", "r²SCAN single point with electric field gradients on a coarser k-mesh as a check (8 atoms, 864 k-points): 95 s on 4 vCPUs (Intel Xeon).", "r²SCAN single point (8 atoms, 480 k-points): 34 s on 4 vCPUs (AMD EPYC).", "Together these used 16 vCPU-minutes."]}}